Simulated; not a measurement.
{"formula": "Ca3Co7B2", "space_group": "R-3m", "property": "altermagnetism and spin splitting", "method": {"name": "r²SCAN", "program": "dft", "known_error": "Its classing of a given order agreed with a second analysis for all 137 antiferromagnets in our tests, so it is as sure as the calculated order and structure."}, "notes": ["The remaining notes are on the crystal's structure and ground state.", "r²SCAN puts the magnetic metals Cr, Fe and Co too low in energy beside many of their compounds, so one that has been made can seem unstable, most of all where that element is among its competing phases.", "r²SCAN can give a metal moments that are too large, or that the real one lacks, and can choose the wrong order."], "values": {"is_altermagnet": false, "largest_spin_moment_within_a_sphere_μB": 1.92}, "structure": {"cell": {"a": 5.196, "c": 20.895}, "sites": [["Ca", "3a", 0, 0, 0], ["Ca", "6c", 0, 0, 0.1462], ["Co", "3b", 0, 0, 0.5], ["Co", "18h", 0.1607, 0.8393, 0.4002], ["B", "6c", 0, 0, 0.3292]], "relaxed_in": "r²SCAN", "starting_structure": "a calculated one from the Alexandria database"}, "ground_state": {"method": "r²SCAN", "program": "dft", "energy_above_hull_meV_per_atom": 150, "magnetic_order": "antiferromagnetic"}, "notes_on_the_results": {"notes": ["In the calculated order, spins are parallel out to 2.69 Å, and opposed in all of the Co2–Co2 pairs at 2.79 Å and in all at 3.81 Å. An element's sites are numbered as they come in the structure. The real crystal's pattern can be another.", "It isn't an altermagnet, since a translation takes one spin's atoms to the other's, which makes the two spins' bands the same at every k-point. None of the orders that were searched is one."]}}